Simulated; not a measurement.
{"formula": "CaMg4Ga", "space_group": "Pmma", "property": "Bader charges", "method": {"name": "r²SCAN, with Bader's analysis of an all-electron density by linearised augmented plane waves (LAPW), on the structure that was relaxed by PAW", "program": "The DFT code, after a first analysis in the DFT code", "known_error": "LAPW is used since a first analysis by PAW showed a very flat density between the atoms. There a small change of the density can create, remove or multiply the electrons outside the atoms, and the DFT code warns that even a small error or strain can change an atom's charge by over 1 e. We give no figure for LAPW's own error, and these values are for one functional, one volume and one k-mesh, and for its default basis. A larger basis can still change or remove a faint maximum."}, "notes": ["Sites are numbered by element in the order of the structure's list, and are given only where an element's atoms differ by 0.05 e or more.", "A Bader charge is not an oxidation state: in a salt it's usually smaller, and in an alloy it also counts how the atoms share the space.", "Our own script averages the atoms' charges, and gives any maximum of the density on a bond between two like atoms of a non-metal or metalloid to those atoms.", "Electrons between the atoms, as in an electride, count as an atom's unless the density has a maximum there."], "structure": {"cell": {"a": 8.489, "b": 4.423, "c": 7.752}, "sites": [["Ca", "2e", 0.25, 0, 0.3909], ["Mg", "2a", 0, 0, 0], ["Mg", "2f", 0.25, 0.5, 0.0436], ["Mg", "4j", 0.0609, 0.5, 0.6953], ["Ga", "2e", 0.25, 0, 0.7848]], "relaxed_in": "r²SCAN", "starting_structure": "a calculated one from the Alexandria database"}, "values": {"mean_charges_e": {"Ca": 1.3, "Mg": 0.63, "Ga": -3.82}, "charges_of_unlike_sites_e": {"Mg1": 1.11, "Mg2": 0.29, "Mg3": 0.56}, "mean_basin_volumes_Å3": {"Ca": 17.5, "Mg": 18.3, "Ga": 55.0}}, "ground_state": {"method": "r²SCAN", "program": "dft", "energy_above_hull_meV_per_atom": 36, "magnetic_order": "none"}, "notes_on_the_results": {"notes": ["LAPW finds no maxima of the density that belong to no atom, but a small change of the density could create some.", "A run by PAW on the same build, with a cutoff of 700 eV, has no electrons outside the atoms, and the same charges within 0.02 e."]}, "run_times": {"this_property": ["r²SCAN single point with Bader charges (12 atoms, 320 k-points): 13 s on 16 vCPUs (AMD EPYC).", "r²SCAN all-electron LAPW single point with Bader charges (12 atoms, 320 k-points): 2.9 min on 4 vCPUs (Intel Xeon).", "r²SCAN single point with Bader charges (12 atoms, 320 k-points, 700 eV cutoff): 83 s on 4 vCPUs (Intel Xeon).", "Together these used 20 vCPU-minutes."]}}